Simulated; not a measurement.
{"step": "Si–H → bare Si + H in a nearby bond, in a cell of charge +1", "site": "a dangling bond on Si, backed by one Ge, one O and one Si", "place": "0.6 Å into the Si₀.₇₅Ge₀.₂₅ from interface 1, the upper (001) face of Si₀.₇₅Ge₀.₂₅ under SiO₂", "stack": "HfO₂/SiO₂ on Si₀.₇₅Ge₀.₂₅(001)", "series": ["H that leaves one passivated site, to end in a nearby bond (at H102, a dangling bond on Si, backed by one Ge, one O and one Si) in a stack of HfO₂/SiO₂ on Si₀.₇₅Ge₀.₂₅(001), by the charge", "the step X–H → bare X + H in a nearby bond, in a cell of charge +1 (X is the site's own atom), at the dangling bonds in a stack of HfO₂/SiO₂ on Si₀.₇₅Ge₀.₂₅(001)", "X–H → bare X + H in a nearby bond, in a cell of charge +1 (X is the site's own atom), at the dangling bond that H102 leaves in a stack of HfO₂/SiO₂ on Si(001), and in stacks of the same bonding, by the channel's share of Ge"], "model": "The clean cell has 289 atoms and is 10.9 × 10.9 Å in the plane. It repeats 16 Å of Si₀.₇₅Ge₀.₂₅, 6 Å of amorphous SiO₂, 10 Å of amorphous HfO₂ and 6 Å of amorphous SiO₂, with no vacuum. The cell is a periodic stack of 16 Å of Si₀.₇₅Ge₀.₂₅(001), at Si's r²SCAN lattice in the plane, and 10 Å of amorphous HfO₂, of about 9.5 g/cm³, with 6 Å of amorphous SiO₂ between them on each side. The alloy is ordered, and its outermost plane on each face is all Si. The channel's two faces have 24 Si–O and 4 Si–H bonds, and 2 Si–Si between their own atoms. The film has just enough oxygen to close every shell. The learned potentials NEP89 and PET-MAD melted the film and cooled it over about 160 ps, with restraints that kept the faces' chosen bonds, the layers and a small dipole, and kept it from crystallising. It was chosen from several such quenches for a clean gap and a weak field in the channel, in r²SCAN, as HfO₂/SiO₂ on Si(001), whose elements were then changed. r²SCAN made and undid 12 defects in it, to let it settle, and relaxed its atoms and its period. A real interface has many local structures, and this is only one model.", "method": "Plane-wave PAW DFT in our DFT code, with waves that fade out about a cutoff of 510 eV and end at 561, the one k-point (¼, ¼, ¼) and 0.01 eV of Gaussian smearing. A model of springs sketched routes for this step, with its possible partners and the sides from which they meet. A learned potential followed those, and proposed 4 routes. The meta-GGA r²SCAN took a single point at each one's top, and relaxed the ends of each, with all atoms free in a fixed lattice. It ran a climbing-image nudged elastic band of five inner images on 3 of them, and the one with about the lowest top is given, with a preference for the named bonds and for low ends. The screened hybrid HSE06 then relaxed that route's ends and band again. The values in the double range-separated hybrid HISS are single points on HSE06's structures. A charge's periodic images are removed by this study's own solution of Komsa and Pasquarello's model for layered dielectrics. A band edge is the bulk's in the same functional, lined up by the potential in its layer. Every functional's start, top and end were solved with a search for lower electronic states. This is one step at one site of one model, and another mechanism can be lower. The energies have no vibrations, tunnelling or temperature.", "known_errors": "Against 10 measured activation energies of H₂'s reaction with dangling bonds and of the H's loss, with zero-point terms, HSE06 was 0.35 eV off on average (16% of their size). That missed our marks, but beat predicting no change between like cases. The others' mean misses were: HISS 0.36 eV (17%), r²SCAN 0.39 eV (18%). At the Si and Ge of a channel, its barriers counted from H₂ in the gas were on average 0.33 eV too low (21%), and its energies to free an H atom 0.48 eV too high (18%). Some of the measured barriers count from H₂ dissolved in the oxide, which could move that first error by 0.1 eV (6%) either way. Those are all in Si, SiGe, SiC or SiO₂, and no other material's, passivant's or step's energy was checked. This stack's HSE06 barrier for holes from amorphous HfO₂ into amorphous SiO₂, as a mean over its interfaces, is 0.54 eV (53%) under the median of 2 laboratories' measurements. In 162 cases drawn at random, a wider search from another seed found a top over 0.1 eV lower in r²SCAN for 11, by up to 1.05 eV (65% of its barrier). In 124 cases, VASP's r²SCAN barrier on the same structures differed by 0.01 eV on average (0.9%).", "notes": ["In HSE06, HISS and r²SCAN the start has a hole in the stack's own bands, or on atoms further from the site. Its energy then may depend on this thin cell, so no barrier or reaction energy uses it."], "conventions": "The reaction energy is the end's less the start's. Each is this route's own local minimum, with the reactants or the products side by side, and their lowest form can lie well under it. Atoms keep their numbers in the clean stack, but for added ones and the site's own H, which follow those, and z runs across the layers. Each near atom is given in one periodic image, so a bond may cross the cell's edge. An IAO charge is an atom's charge in our DFT code's intrinsic atomic orbitals. This thin cell's gap is wider than the bulk's, so it can hold a carrier on atoms that it would leave in a thick layer.", "bonds_in_HSE06": {"broken": ["Si88–Si96", "Si91–H290"], "formed": ["Si88–H290", "Si96–H290"]}, "reverse_barrier_eV": {"HSE06": 0.79, "HISS": 0.91, "r²SCAN": 0.76}, "eV over the neutral passivated site alone and a hole at the valence edge of Si₀.₇₅Ge₀.₂₅": {"top": {"HSE06": 2.73, "HISS": 2.79, "r²SCAN": 2.85}, "end": {"HSE06": 1.94, "HISS": 1.88, "r²SCAN": 2.08}}, "paths": {"HSE06": {"distance_along_it_angstrom": [0.0, 0.62, 1.39, 2.07, 2.71, 3.47, 4.25], "uncorrected_energy_eV": [0.0, 0.13, 0.95, 2.0, 2.56, 1.96, 1.76], "lengths_angstrom": {"Si88–Si96": [2.37, 2.37, 2.39, 2.38, 2.58, 2.99, 3.06], "Si88–H290": [3.15, 2.95, 2.35, 1.79, 1.57, 1.6, 1.61], "Si91–H290": [1.47, 1.47, 1.47, 1.54, 1.98, 2.64, 3.11], "Si96–H290": [4.03, 3.59, 2.89, 2.53, 1.95, 1.6, 1.62]}}, "r²SCAN": {"distance_along_it_angstrom": [0.0, 0.69, 1.28, 2.04, 2.69, 3.54, 4.23], "uncorrected_energy_eV": [0.0, 0.16, 0.72, 2.11, 2.66, 2.04, 1.89], "lengths_angstrom": {"Si88–Si96": [2.37, 2.37, 2.39, 2.39, 2.58, 3.03, 3.07], "Si88–H290": [3.16, 2.92, 2.5, 1.83, 1.57, 1.61, 1.61], "Si91–H290": [1.48, 1.47, 1.47, 1.53, 1.99, 2.75, 3.12], "Si96–H290": [4.04, 3.54, 2.99, 2.51, 1.94, 1.59, 1.61]}}}, "hydrogen's_vibrations_in_r²SCAN": {"moving_atoms_with_all_others_held": ["H290"], "harmonic_modes_per_cm": {"start": [677, 793, 2207], "top": ["766i", 665, 1763], "end": [646, 899, 1846]}, "zero_point_energy_to_add_eV": {"barrier": {"H": -0.077, "D": -0.055}, "reverse_barrier": {"H": -0.06, "D": -0.042}, "reaction_energy": {"H": -0.018, "D": -0.012}}}, "rates": {"about": "Estimates as (kT/h) exp(−barrier/kT), with any zero-point term above, and with no entropy or tunnelling. They are for atoms that already lie as at that end, so the supply of a reactant isn't in them. A barrier under 0.15 eV has none, nor has a path with no top between its ends, or an end that is held or that lies over a dip. The isotope ratio is from the harmonic partition functions of the modes above. An error of 0.1 eV is a factor of 18 at 125 °C, and of 6 at 400 °C.", "reverse at 125 °C": {"log10_per_second": {"HSE06": 3.7, "HISS": 2.2, "r²SCAN": 4.1}, "spread_in_decades": 1.9, "rate_over_that_with_D_for_every_moving_H": 1.8}, "reverse at 400 °C": {"log10_per_second": {"HSE06": 7.7, "HISS": 6.8, "r²SCAN": 7.9}, "spread_in_decades": 1.1, "rate_over_that_with_D_for_every_moving_H": 1.6}}, "electrons_in_HSE06": {"gap of Si₀.₇₅Ge₀.₂₅, eV": 0.91, "start": {"iao_charges": {"H290": -0.1, "Si91": 0.7, "Si88": -0.14, "Si96": 1.12}, "hirshfeld_spins": {"Si27": 0.02, "Ge17": 0.02, "Ge23": 0.02, "Si29": 0.02}}, "top": {"iao_charges": {"H290": 0.03, "Si91": 0.6, "Si88": 0.0, "Si96": 1.16}, "hirshfeld_spins": {"Si91": 0.52, "Si88": 0.09}, "localised orbitals over the valence edge of Si₀.₇₅Ge₀.₂₅": [{"eV": -0.66, "spin": "up", "filling": 1.0, "largest_shares": {"Si91": 0.19, "Ge81": 0.06, "Si88": 0.06, "Ge73": 0.04}}, {"eV": 0.77, "spin": "down", "filling": 0.0, "largest_shares": {"Si91": 0.18, "Si88": 0.11, "H290": 0.08, "Si96": 0.05}}]}, "end": {"iao_charges": {"H290": -0.17, "Si91": 0.57, "Si88": 0.16, "Si96": 1.3}, "hirshfeld_spins": {"Si91": 0.53, "Si88": 0.1}, "localised orbitals over the valence edge of Si₀.₇₅Ge₀.₂₅": [{"eV": -0.75, "spin": "up", "filling": 1.0, "largest_shares": {"Si91": 0.17, "Ge81": 0.05, "Si88": 0.05, "Ge73": 0.04}}, {"eV": 0.76, "spin": "down", "filling": 0.0, "largest_shares": {"Si91": 0.27, "Si88": 0.15, "Ge81": 0.04}}]}}, "ends_in_HSE06": {"start": [{"atom": "H290", "bonds_angstrom": {"Si91": 1.475}}, {"atom": "Si91", "bonds_angstrom": {"H290": 1.475, "O97": 1.656, "Si88": 2.324, "Ge81": 2.341}, "bond_angles_degrees": [107.0, 107.4, 107.5, 110.2, 112.2, 112.6]}, {"atom": "Si88", "bonds_angstrom": {"Si91": 2.324, "Si75": 2.353, "Si96": 2.368, "Ge80": 2.402}, "bond_angles_degrees": [100.2, 104.2, 106.2, 108.8, 113.8, 121.2]}, {"atom": "Si96", "bonds_angstrom": {"O99": 1.625, "O107": 1.636, "Si88": 2.368, "Ge87": 2.451}, "bond_angles_degrees": [99.7, 104.6, 105.0, 106.1, 114.3, 124.9]}], "end": [{"atom": "H290", "bonds_angstrom": {"Si88": 1.61, "Si96": 1.617}, "bond_angles_degrees": [143.1]}, {"atom": "Si91", "bonds_angstrom": {"O97": 1.646, "Si88": 2.312, "Ge81": 2.349}, "bond_angles_degrees": [102.2, 108.1, 108.8]}, {"atom": "Si88", "bonds_angstrom": {"H290": 1.61, "Si91": 2.312, "Si75": 2.332, "Ge80": 2.385}, "bond_angles_degrees": [96.0, 103.4, 105.2, 111.4, 116.7, 122.7]}, {"atom": "Si96", "bonds_angstrom": {"O99": 1.596, "O107": 1.607, "H290": 1.617, "Ge87": 2.431}, "bond_angles_degrees": [92.9, 100.3, 106.3, 106.7, 109.3, 136.2]}]}, "near_atoms_in_HSE06_angstrom": {"start": {"H290": [1.85, -0.98, 0.89], "Si88": [-0.08, 0.06, -1.37], "Si96": [-1.57, 1.03, 0.19], "Si91": [1.09, -1.59, -0.22], "O107": [-0.92, 1.27, 1.67], "O97": [-0.01, -2.7, 0.32], "O99": [-2.76, -0.05, 0.42], "O129": [0.22, -0.88, 2.71], "Si175": [-0.03, 0.7, 2.92], "Si75": [1.27, 1.38, -2.77], "Ge80": [-1.49, -1.32, -2.75], "O205": [1.4, 1.45, 2.92], "O100": [1.37, 3.45, 1.25], "Ge87": [-2.79, 2.73, -1.09], "Si94": [-1.12, -3.83, -0.13], "Si217": [0.68, -2.31, 3.36], "Ge81": [2.63, -2.72, -1.57], "Si95": [-3.98, -1.04, 0.01], "O103": [3.54, 1.86, 1.37], "O272": [2.13, -2.81, 2.78], "Si67": [2.63, 0.01, -4.12], "Si70": [-0.12, -2.68, -4.16], "Si78": [-1.49, 4.07, -2.65], "Ge73": [1.24, -4.14, -2.89], "O101": [4.12, -3.49, 1.13], "Si119": [3.65, -3.41, 2.68], "Si90": [3.7, -4.29, -0.21]}, "top, those over 0.1 Å from the start": {"H290": [0.0, 0.0, 0.0], "Si88": [-0.09, 0.01, -1.57], "O97": [-0.1, -2.7, 0.24], "Ge80": [-1.61, -1.42, -2.78]}, "end, those over 0.1 Å from the start": {"H290": [-0.56, 0.97, -0.64], "Si88": [0.1, -0.12, -1.62], "Si96": [-1.8, 1.22, 0.37], "O107": [-1.01, 1.31, 1.77], "O99": [-2.68, -0.11, 0.35], "Si75": [1.35, 1.4, -2.87], "Ge87": [-2.88, 2.79, -1.13]}}, "other_routes_in_r²SCAN": ["Its top lies 0.00 eV over the given one's.", "Its top lies 0.01 eV over the given one's."], "run_times": ["r²SCAN relaxation in our DFT code (289 atoms): 197 s on 16 vCPUs (AMD EPYC).", "r²SCAN single point with a search for lower states in our DFT code, 4 runs (289 atoms): 242 to 464 s each on 32 vCPUs (AMD EPYC, Intel Xeon).", "sketches of the reaction's routes from a model of springs: 3 s on 2 vCPUs (AMD EPYC).", "searches for saddles and their ends with a learned potential, and not DFT (289 atoms): 38 s on one shared H100.", "r²SCAN single point in our DFT code, 4 runs (289 atoms): 115 to 343 s each on 32 vCPUs (AMD EPYC, Intel Xeon).", "r²SCAN relaxation of a reaction's end in our DFT code, 8 runs (289 atoms): 175 to 354 s each on 32 vCPUs (AMD EPYC, Intel Xeon).", "r²SCAN elastic band in our DFT code, 3 runs (289 atoms): 3,322 to 4,316 s each on 32 vCPUs (Intel Xeon).", "HSE06 relaxation in our DFT code (289 atoms): 642 s on 32 vCPUs (AMD EPYC).", "HSE06 single point with a search for lower states in our DFT code (289 atoms): 87 s on one H200.", "HSE06 relaxation of a reaction's end in our DFT code, 2 runs (289 atoms): 870 to 2,413 s each on 32 vCPUs (AMD EPYC, Intel Xeon).", "HSE06 elastic band in our DFT code (289 atoms): 10,301 s on 60 vCPUs (AMD EPYC).", "HSE06 single point with a search for lower states in our DFT code, 3 runs (289 atoms): 71 to 94 s each on one H100.", "HISS single point with a search for lower states in our DFT code, 4 runs (289 atoms): 105 to 137 s each on one H100.", "r²SCAN displacements of hydrogen in our DFT code, 3 runs (289 atoms): 723 to 1,207 s each on 32 vCPUs (Intel Xeon)."]}